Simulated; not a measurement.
{"formula": "Si2Se3S", "space_group": "Cm", "property": "point defect", "of": {"defect": "F on S's site"}, "method": {"name": "HSE06 supercell at one k-point, with the atoms held where r²SCAN+rVV10 left them after a search in PBEsol, and corrected for its size", "program": "VASP 6.6.1, with our DFT code for the band gap and the permittivities, and pydefect 0.10.1 for the correction", "known_error": "Twenty donors' levels were 0.13 eV from measured ones on average, but the eight deeper than 0.1 eV were 0.3 off and the worst 1.2."}, "notes": ["Charges from +1 to −1 were calculated, in a supercell of 48 atoms whose images lie 11.5 Å apart. There, at one mean-value k-point, away from Γ, VASP relaxed eleven defect structures with PBEsol, and then, with r²SCAN+rVV10, the best at each charge that the defect held. A relaxation stops, often at its first step in the second functional, once it is predicted to gain under 4 meV more in the first or 8 meV in the second, and that gain is counted. One that runs out of steps may have up to 50 meV left. The size correction (after Kumagai and Oba) uses a static permittivity of 4.0 to 8.8 by axis.", "Only the nearest neighbours are listed, so longer bonds may be left out.", "The remaining notes are on the crystal's structure and ground state.", "The gap in r²SCAN+rVV10 is typically 20 to 30% too narrow, by our tests."], "caution": "Some of these results are doubtful; see the notes after them.", "structure": {"cell": {"a": 11.293, "b": 5.759, "c": 5.856, "beta": 121.02}, "sites": [["Si", "4b", 0, 0.2467, 0], ["Se", "2a", 0.1249, 0, 0.3472], ["Se", "2a", 0.3727, 0, 0.0863], ["Se", "2a", 0.6225, 0, 0.9012], ["S", "2a", 0.8865, 0, 0.6876]], "relaxed_in": "r²SCAN+rVV10", "starting_structure": "a calculated one from the Open Quantum Materials Database"}, "values": {"host_band_gap_eV": 2.89, "stable_charges": [1, 0, -1], "transition_levels": [{"charges": "+1/0", "above_valence_band_eV": 1.11, "below_conduction_band_eV": 1.78}, {"charges": "0/-1", "above_valence_band_eV": 2.01, "below_conduction_band_eV": 0.88}]}, "ground_state": {"method": "r²SCAN+rVV10", "program": "our DFT code", "energy_above_hull_meV_per_atom": 17, "magnetic_order": "none"}, "notes_on_the_results": {"notes": ["VASP then ran HSE06 on three of the defect's structures and on the perfect cell, with the atoms held. Those are the states that were stable in r²SCAN or might become so, and the hybrid hasn't tested any other charge. The valence-band top is the perfect cell's highest level, moved by r²SCAN's step from its k-point to the true top, and the gap of 2.9 eV is HSE06's by our DFT code.", "As the Fermi level rises through the gap, the defect's charge goes from +1 to 0, then −1. (+1/0) lies 1.11 eV above the valence-band top and 1.78 eV below the conduction-band bottom. (0/−1) lies 2.01 eV above the valence-band top and 0.88 eV below the conduction-band bottom.", "Counting from the valence-band top, the study from r²SCAN+rVV10's energies, in the same gap, has (+1/0) at 1.01 eV; (0/−1) at 1.97 eV.", "At a charge of +1, it has 2 Si at 1.86 Å, where S had 2 Si at 2.14 Å, and lies 0.7 Å off the site. At a charge of 0, with one unpaired electron and 47% of the atoms' spin on one Si, it has 1 Si at 1.63 Å, where S had 2 Si at 2.14 Å (of which 1 Si is now 2.83 Å away), and lies 0.8 Å off the site. At a charge of −1, it has 1 Si at 1.62 Å, where S had 2 Si at 2.14 Å (of which 1 Si is now 2.91 Å away), and lies 1.2 Å off the site, and one Si atom has moved 1.0 Å off its site.", "At a charge of −1 at least one starting structure didn't settle, or rearranged the whole cell, and is left out.", "HSE06 often makes so wide a gap too narrow, by a few tenths of an eV or, in the widest, by over 2 eV, so levels may lie further from one edge or both than is given, and one just inside the true gap may be missed."]}, "run_times": {"this_property": ["Our DFT code, r²SCAN single point, 2 runs (6 atoms): 9 s (60 k-points) and 13 s (245 k-points) on 4 vCPUs (AMD EPYC).", "Our DFT code, r²SCAN single point with band energies, 3 runs (6 atoms): from 8 s (60 k-points, bands at 15 k-points) to 16 s (60 k-points, bands at 118 k-points) on 4 vCPUs (AMD EPYC), summing to 36 s.", "Our DFT code, HSE06 single point with band energies (6 atoms, 60 k-points, bands at 3 k-points): 42 s on 16 vCPUs (AMD EPYC).", "Our DFT code, r²SCAN DFPT Γ-point phonons, permittivity and Born charges with their ground state (6 atoms, 120 k-points, further k-points of its own for the field's response): 22 s on 16 vCPUs (AMD EPYC).", "pydefect, finite-size charge corrections, 12 runs: 2 to 3 s each on 4 vCPUs (AMD EPYC), summing to 29 s.", "Its runs, timed or not, include those on the perfect crystal, and the semilocal search for the defect's structures."]}}